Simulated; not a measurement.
{"formula": "TiCoPdAl", "space_group": "F-43m", "property": "orbital make-up of the electronic states", "method": {"name": "r²SCAN, with Löwdin's projections of the states", "program": "our DFT code", "known_error": "In our tests on 61 crystals, our DFT code and VASP agreed within 0.05 eV on a centre and 1 point on a share nine times in ten, but another choice of orbitals often changes a share by 10 to 60% of itself, and typically moves a centre by 0.1 eV, or by 0.3 for an early metal's d and 0.7 for a metal's p."}, "notes": ["Our DFT code projects the states on free atoms' orbitals, made orthogonal by Löwdin's method, and our own script averages over energy, so counts and shares are approximate.", "A shell's centre is the mean energy of the middle 80% of its filled states, over all its element's atoms, and its marks are the means around their 10% and 90% points. Its count includes its share of the bonds, so a formally empty shell has one too.", "Energies are from the Fermi level, and states are counted down to −12 eV, or −17 for Ti 3d and Al 3p. A shell may have gaps between its marks, so its centre is a mean and needn't be a level. Weight in a distant band can pull a mark far out, and the centre too.", "Densities of states are of both spins, and are converged to about 5%, except beside narrow peaks and in dips. Those at the Fermi level are averaged over about 0.1 eV, so beside a steep edge they take in its tail.", "The rest of the states lies in shells that aren't named, such as most elements' outer s, or in no orbital, as between the atoms. Most metals' empty p shells aren't projected on, so their neighbours' counts and shares take in part of that weight.", "The remaining notes are on the crystal's structure and ground state.", "r²SCAN puts the magnetic metals Cr, Fe and Co too low in energy beside many of their compounds, so one that has been made can seem unstable, most of all where that element is among its competing phases.", "r²SCAN can give a metal moments that are too large, or that the real one lacks, and can choose the wrong order."], "caution": "The crystal's structure or ground state is in some doubt; see the notes after the results.", "structure": {"cell": {"a": 6.056}, "sites": [["Ti", "4a", 0, 0, 0], ["Co", "4c", 0.25, 0.25, 0.25], ["Pd", "4d", 0.75, 0.75, 0.75], ["Al", "4b", 0.5, 0.5, 0.5]], "relaxed_in": "r²SCAN", "starting_structure": "a calculated one from the Open Quantum Materials Database"}, "values": {"filled_shells": {"Ti 3d": {"electrons_per_atom": 2.9, "centre_eV": -2.38, "lower_mark_eV": -5.4, "upper_mark_eV": -0.4}, "Co 3d": {"electrons_per_atom": 7.8, "centre_eV": -2.45, "lower_mark_eV": -4.2, "upper_mark_eV": -1.3}, "Pd 4d": {"electrons_per_atom": 9.2, "centre_eV": -4.44, "lower_mark_eV": -5.6, "upper_mark_eV": -2.6}, "Al 3p": {"electrons_per_atom": 2.6, "centre_eV": -3.44, "lower_mark_eV": -6.1, "upper_mark_eV": -0.9}}, "states_at_the_fermi_level_per_eV_per_atom": 0.39, "mean_states_per_eV_per_atom_in_ranges_from_the_fermi_level": {"−1.5 to 0 eV": 0.59, "−0.3 to 0 eV": 0.39, "0 to 0.3 eV": 0.3, "0 to 1.5 eV": 0.81}, "shares_at_the_fermi_level_percent": {"Ti 3d": 47, "Co 3d": 17, "Pd 4d": 13, "Al 3p": 13, "the rest": 10}, "states_at_the_fermi_level_per_eV_per_atom_of_its_element": {"Ti 3d": 0.75, "Co 3d": 0.27, "Pd 4d": 0.2, "Al 3p": 0.2}}, "ground_state": {"method": "r²SCAN", "program": "our DFT code", "energy_above_hull_meV_per_atom": 32, "magnetic_order": "antiferromagnetic"}, "notes_on_the_results": {"notes": ["Within 1.5 eV of the Fermi level the density of states, per eV and atom and averaged over about 0.1 eV, is highest (1.58) at the upper end of that range. Within 1.5 eV of the Fermi level it is lowest (0.28) at +0.25 eV.", "The remaining notes are on the crystal's structure and ground state.", "In its magnetic order, a distortion strains the crystal by up to 1.7%, which is averaged out in the structure that is given."]}, "run_times": {"this_property": ["Our DFT code, r²SCAN single point with density of states (16 atoms, 7×7×7 k-mesh, 12×12×12 k-mesh for the density of states, spin-polarised): 2.8 min on 16 vCPUs (AMD EPYC)."]}}